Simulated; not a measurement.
{"formula": "Tb4N2Se3", "space_group": "C2/m", "property": "band gap under pressure", "method": {"name": "r²SCAN, from cells of slightly less and more volume with the shape and atoms relaxed, at 0 K", "program": "our DFT code", "known_error": "In our tests of r²SCAN on nine mostly stiff crystals without moments, the gap's dE/d ln V was on average 1.0 eV from the measured one and its dE/dP 7 meV per GPa, though a soft crystal's error per GPa can be many times that; none of those tests used our PAW files with 4f in the core."}, "notes": ["With 4f held in the core, the band edges are those of the other electrons, and the real crystal may have a 4f level between them.", "The remaining notes are on the crystal's structure and ground state.", "Tb is calculated as trivalent, with its 4f electrons held in the core, so their moment and levels are left out. Its PAW file is pslibrary's, regenerated with an added f projector that was set by agreement with VASP.", "The gap in r²SCAN is typically 20 to 30% too narrow, by our tests."], "caution": "The crystal's structure or ground state is in some doubt; see the notes after the results.", "values": {"gap_slope_with_pressure_meV_per_GPa": -49.6, "gap_slope_with_log_volume_eV": 3.53, "least_direct_gap_slope_with_log_volume_eV": 3.75, "hydrostatic_bulk_modulus_GPa": 71.2}, "structure": {"cell": {"a": 13.35, "b": 3.936, "c": 10.29, "beta": 129.61}, "sites": [["Tb", "4i", 0.2433, 0, 0.3596], ["Tb", "4i", 0.4422, 0, 0.1516], ["N", "4i", 0.352, 0, 0.6378], ["Se", "2a", 0, 0, 0], ["Se", "4i", 0.166, 0, 0.7721]], "relaxed_in": "r²SCAN", "starting_structure": "a measured one from the Crystallography Open Database"}, "ground_state": {"method": "r²SCAN", "program": "our DFT code", "energy_above_hull_meV_per_atom": 0, "band_gap_eV": 1.66, "magnetic_order_without_4f_moments": "none"}, "notes_on_the_results": {"notes": ["With 2% less and more volume (steps of 0.02 in ln V), and the shape and atoms relaxed, the pressure changes by +1.46 and −1.39 GPa, which is a bulk modulus of 71.2 GPa. Each 1% of volume changes a by 0.37%, b by 0.24% and c by 0.16%, and the angles too.", "The r²SCAN gap changes by −70 meV when squeezed and by +71 meV when stretched, so dE/d ln V is 3.53 eV and dE/dP is −49.6 meV per GPa.", "The least direct gap changes by −74 meV when squeezed and by +76 meV when stretched, so its dE/d ln V is 3.75 eV and its dE/dP is −52.7 meV per GPa.", "The remaining notes are on the crystal's structure and ground state.", "Learned potentials relaxed some other structures of this formula and put them higher, and DFT didn't calculate them, so one may still be lower."]}, "run_times": {"this_property": ["Our DFT code, r²SCAN relaxation in a fixed cell, 9 runs (9 atoms, 180 k-points): from 12 s (3 steps) to 20 s (5 steps) on 16 vCPUs (AMD EPYC), summing to 2.4 min.", "Our DFT code, r²SCAN single point with band energies, 3 runs (9 atoms, 48 k-points, bands at 63 k-points): 17 to 18 s each on 4 vCPUs (Intel Xeon), summing to 52 s.", "Together these used 42 vCPU-minutes."]}}